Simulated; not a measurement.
{"material": "amorphous Pb₃₈Nb₃₂Bi₃₀ oxide", "family": "optical oxide films and glasses", "design": {"base": "Bi", "second": "Nb", "second_percent": 32, "third": "Pb", "third_percent": 38, "fourth": null, "fourth_percent": 0}, "nominal_atomic_percent": {"Bi": 11.41, "Nb": 12.17, "O": 61.98, "Pb": 14.45}, "method": "One cell of this glass, which learned potentials quenched from the melt and DFT then relaxed. One cell's values scatter about the glass's. Springs kept the hot anions from pairing. So fast a quench leaves more disorder than a real glass has, and the composition may really crystallise or unmix. VASP then calculated the cells in r²SCAN+rVV10 at one k-point, without spin. A cell counts as relaxed if no force is over 0.15 eV/Å. A learned potential proposes how the ions follow a strain or a field, and directions in which it slides are pinned. That can leave one cell's modulus a fifth too high. The moduli are Voigt's averages, an upper bound. Neighbours are counted within 1.32 times the cation's usual distance to its three nearest anions, and their means are over the cations. The mean bond length averages each kind of bond's median. The formation energy is from the elements' crystals and molecules, whose runs had their own cutoff and k-meshes, with no correction. The electrons' responses are plain r²SCAN's. The spectrum is of independent electrons on a finer mesh, with the empty bands raised by HSE06's shift. Tauc's line is fitted where α is 30,000 to 200,000 per cm, and no gap is given where it ends well below the cells' lowest transitions. The index is at 633 nm, from ε∞ in a finite field, with that spectrum's dispersion.", "check_against_measurements": {"summary": "Against measurements on dense films and bulk glasses of oxides and oxynitrides, this method's mean error, and its root-mean-square error in a change, were: density 1% low and 5% (45 cases); Young's modulus 18% low and 21% (29 cases); index 1% high and 3% (34 cases); dielectric constant κ 3% low and 37% (76 cases); Tauc gap 13% low and 23% (31 cases, and 1 with no value). Over amorphous materials of all sorts, they were 1% high and 2% for 50 bond lengths, and 1% high and 13% for 53 coordination numbers. No formation energy or thermal conductivity was compared.", "properties": {"density": {"bar": "met", "least_change_taken_as_resolved": "12%"}, "Young's modulus": {"bar": "missed, with an error in a change of 21% (23% among films), against a bar of 11% and 64% for predicting no change", "least_change_taken_as_resolved": "26%"}, "refractive index": {"bar": "missed, with an error in a change of 4.1% among films, against a bar of 3.5% and 19% for predicting no change", "least_change_taken_as_resolved": "7%"}, "dielectric constant κ": {"bar": "missed, with an error in a change of 37% (45% among films), against a bar of 15% and 90% for predicting no change", "least_change_taken_as_resolved": "57%"}, "Tauc gap": {"bar": "missed, with an error in a change of 23%, against a bar of 9% and 39% for predicting no change", "least_change_taken_as_resolved": "26%"}, "mean bond length": {"bar": "missed, with an error in a change of 2.7% among films, against a bar of 2% and 22% for predicting no change", "least_change_taken_as_resolved": "4%"}, "mean coordination number": {"bar": "missed, with an error in a change of 13% (15% among films), against a bar of 10% and 69% for predicting no change", "least_change_taken_as_resolved": "17%"}}}, "atoms_in_the_cell": {"Bi": 11, "Nb": 13, "O": 63, "Pb": 14}, "density_g_per_cm3": 6.175, "youngs_modulus_gpa": 27.337, "mean_coordination": 4.737, "mean_bond_length_angstrom": 2.176, "formation_energy_ev_per_atom": -1.972, "bulk_modulus_gpa": 20.67, "shear_modulus_gpa": 10.682, "failures": [], "structure_from_the_learned_potential": {"cubic_cell_side_angstrom": 12.749, "positions_angstrom": {"Bi": [[11.228, 3.111, 10.21], [4.672, 2.094, 0.332], [8.242, 11.519, 8.009], [1.86, 3.665, 8.737], [6.037, 6.498, 2.611], [12.149, 6.384, 8.74], [2.203, 8.635, 10.206], [8.308, 5.392, 5.87], [3.49, 5.575, 12.387], [11.505, 2.638, 1.515], [7.334, 4.723, 11.893]], "Nb": [[5.823, 8.032, 5.559], [12.58, 9.569, 3.418], [4.697, 10.261, 8.385], [0.835, 1.727, 5.645], [11.126, 4.02, 6.453], [12.745, 10.196, 0.046], [1.415, 2.722, 11.999], [5.964, 2.81, 4.093], [10.297, 10.718, 5.786], [7.162, 1.189, 10.554], [6.248, 8.355, 12.333], [11.685, 9.874, 9.0], [8.818, 4.432, 2.538]], "O": [[10.141, 5.595, 7.038], [11.859, 3.522, 8.109], [1.828, 6.69, 0.423], [11.693, 0.714, 2.674], [8.788, 9.956, 6.48], [1.802, 3.15, 6.32], [3.42, 4.999, 7.971], [5.478, 9.529, 6.587], [4.308, 6.054, 1.585], [10.214, 4.921, 1.495], [4.574, 3.409, 5.156], [3.905, 8.411, 8.551], [0.745, 6.905, 10.311], [9.187, 2.663, 2.681], [1.634, 10.226, 11.744], [9.424, 5.527, 4.055], [11.423, 9.276, 4.893], [7.388, 4.886, 1.286], [6.716, 8.067, 1.362], [0.703, 11.046, 4.186], [4.914, 7.958, 3.943], [0.466, 2.143, 10.163], [8.421, 12.598, 10.261], [3.641, 10.679, 9.982], [8.07, 2.764, 10.923], [6.095, 0.767, 12.023], [9.929, 11.494, 4.163], [5.475, 3.794, 12.103], [2.828, 3.708, 0.496], [6.362, 10.519, 9.017], [6.191, 1.261, 9.007], [4.013, 11.756, 7.508], [9.892, 12.404, 6.695], [0.852, 9.437, 8.795], [11.238, 5.22, 10.218], [5.225, 6.515, 6.468], [1.57, 1.491, 3.967], [12.32, 3.424, 12.124], [0.958, 2.148, 1.158], [4.508, 9.031, 12.311], [1.108, 9.945, 1.602], [7.458, 9.476, 11.606], [11.851, 10.636, 7.194], [11.921, 10.711, 10.602], [11.34, 9.988, 2.075], [9.399, 3.374, 5.895], [6.83, 1.495, 4.952], [11.07, 8.122, 9.159], [9.705, 10.495, 9.118], [7.538, 7.495, 5.192], [11.772, 2.198, 5.61], [5.378, 2.373, 2.355], [12.032, 11.891, 0.323], [12.299, 4.997, 5.434], [2.999, 1.888, 8.78], [1.137, 0.26, 6.732], [12.531, 4.008, 2.747], [2.392, 1.154, 11.7], [7.126, 4.295, 3.985], [2.219, 4.081, 10.883], [0.827, 7.966, 3.415], [6.214, 6.652, 11.546], [11.836, 8.66, 12.409]], "Pb": [[3.179, 5.082, 5.756], [12.397, 6.418, 12.315], [2.649, 8.162, 1.971], [9.426, 1.231, 4.892], [3.7, 11.138, 12.126], [1.005, 12.697, 2.219], [4.957, 6.409, 8.695], [1.349, 10.78, 6.437], [4.626, 1.227, 7.327], [9.387, 10.776, 11.357], [1.704, 0.239, 9.607], [10.195, 11.954, 1.924], [11.751, 6.029, 3.479], [1.959, 3.544, 2.742]]}}, "structure_relaxed_by_dft": {"cubic_cell_side_angstrom": 12.587, "positions_angstrom": {"Bi": [[11.037, 2.966, 10.142], [4.776, 2.078, 0.224], [7.975, 11.339, 7.78], [1.818, 3.561, 8.63], [5.971, 6.464, 2.665], [11.9, 6.247, 8.635], [2.095, 8.45, 10.153], [8.163, 5.326, 5.909], [3.499, 5.474, 12.237], [11.381, 2.603, 1.549], [7.476, 4.71, 11.792]], "Nb": [[5.805, 8.008, 5.594], [12.466, 9.428, 3.356], [4.584, 10.162, 8.383], [0.824, 1.648, 5.533], [10.964, 3.906, 6.404], [12.446, 10.043, 0.091], [1.44, 2.589, 11.855], [5.904, 2.776, 4.038], [10.13, 10.471, 5.684], [7.063, 1.499, 9.888], [6.37, 8.304, 12.117], [11.378, 9.698, 8.931], [8.733, 4.407, 2.594]], "O": [[10.035, 5.486, 7.087], [11.679, 3.376, 8.054], [1.797, 6.509, 0.474], [11.594, 0.678, 2.737], [8.653, 9.659, 6.348], [1.773, 3.058, 6.242], [3.423, 4.874, 7.896], [5.634, 9.496, 6.708], [4.221, 5.902, 1.67], [10.097, 4.811, 1.465], [4.464, 3.374, 5.031], [3.87, 8.319, 8.498], [0.683, 6.736, 10.25], [8.985, 2.606, 2.663], [1.549, 10.005, 11.681], [9.398, 5.41, 4.13], [11.272, 9.049, 4.786], [7.302, 5.014, 1.427], [6.605, 8.023, 1.343], [0.67, 10.909, 4.164], [4.781, 8.003, 4.067], [0.462, 2.052, 10.084], [8.439, 0.267, 9.58], [3.415, 10.641, 9.896], [7.774, 3.208, 10.031], [6.322, 1.069, 11.536], [9.75, 11.264, 4.069], [5.536, 3.888, 11.996], [2.93, 3.546, 0.486], [6.157, 10.63, 9.155], [5.951, 1.287, 8.456], [3.743, 11.487, 7.367], [9.689, 12.171, 6.59], [0.714, 9.248, 8.753], [10.993, 5.084, 10.142], [5.222, 6.464, 6.492], [1.671, 1.446, 3.904], [12.188, 3.36, 12.02], [0.992, 2.102, 1.164], [4.597, 8.827, 11.917], [1.079, 9.777, 1.607], [7.565, 9.542, 11.588], [11.623, 10.416, 7.124], [11.621, 10.558, 10.548], [11.205, 9.885, 1.996], [9.208, 3.292, 5.905], [6.7, 1.434, 4.925], [10.764, 7.953, 9.087], [9.444, 10.377, 9.001], [7.445, 7.366, 5.057], [11.593, 2.144, 5.484], [5.426, 2.343, 2.277], [11.838, 11.806, 0.3], [12.185, 4.941, 5.478], [2.943, 1.771, 8.646], [1.088, 0.187, 6.631], [12.435, 3.948, 2.794], [2.384, 0.995, 11.575], [7.027, 4.301, 4.039], [2.263, 3.978, 10.768], [0.931, 7.849, 3.441], [6.569, 6.596, 11.291], [11.596, 8.486, 12.271]], "Pb": [[3.157, 5.101, 5.709], [12.168, 6.236, 12.238], [2.686, 8.036, 1.944], [9.294, 1.168, 4.832], [3.612, 10.93, 12.049], [1.052, 12.506, 2.176], [4.924, 6.285, 8.712], [1.329, 10.514, 6.417], [4.298, 1.135, 6.927], [9.217, 11.132, 11.11], [1.684, 0.068, 9.444], [10.017, 11.853, 1.906], [11.679, 5.99, 3.538], [2.056, 3.531, 2.734]]}}, "run_times": ["melt and quench on the learned potential PET-MAD-S 1.6 (with VASP's single points, to correct its pressure), 6 runs (101 to 102 atoms): 4,554 to 9,589 s each on 4 vCPUs (AMD EPYC, Intel Xeon).", "r²SCAN+rVV10 relaxation in VASP, 6 runs (101 to 102 atoms): 917 to 3,108 s each on 16 vCPUs (AMD EPYC, Intel Xeon).", "r²SCAN response to a field in VASP, with no result: 20,290 s on 16 vCPUs (AMD EPYC).", "r²SCAN+rVV10 elastic constants in VASP, 6 runs (101 to 102 atoms): 1,382 to 2,046 s each on 16 vCPUs (AMD EPYC, Intel Xeon).", "HSE06 levels in VASP, 4 runs (101 to 102 atoms): 337 to 586 s each on 16 vCPUs (AMD EPYC, Intel Xeon).", "r²SCAN optical spectrum in VASP, 4 runs (101 to 102 atoms): 1,023 to 1,233 s each on 16 vCPUs (AMD EPYC).", "r²SCAN response to a field in VASP, 3 runs (101 to 102 atoms): 2,780 to 15,254 s each on 16 vCPUs (AMD EPYC).", "a step, with no result, 2 runs: 8,698 to 10,528 s each on 16 vCPUs (AMD EPYC).", "r²SCAN+rVV10 force constants in VASP (102 atoms): 1,048 s on 16 vCPUs (Intel Xeon)."]}